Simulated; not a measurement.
{"series": "Guests making the same hops into vacancies of amorphous Fe₄₀Ni₄₀B₂₀: hop 2, between sites of Fe", "what_changes": "the guest", "about": "These values are gathered from the members' own records, and the series may have further members that aren't given here. A pair of members is compared in the methods that have both. The methods disagree on it if two put it in opposite orders, each by more than any stated margin, and it's otherwise too close to tell if one is within that margin. Signs are counted likewise. A percentage is null where the mean size is within the margin. Agreement between methods doesn't show that they're right.", "quantities": [{"quantity": "the energy of putting the guest on that site, against both elements, in eV", "methods_and_checks": ["Plane-wave PAW DFT, on paths that a learned potential proposed, in cells of 100 to 120 atoms that learned potentials quenched. The other methods are single points on them, and PBEsol's and RPBE's are scaled to their own volumes. This missed its check. In 16 cases in Pd–Cu–Si and Fe–Ni–B glasses, changes between guests in the main method's mean activation over the host's own atom were set against those in measured activation energies of diffusion (as tabulated by Faupel et al., Rev. Mod. Phys., 2003). They were off by a mean of 0.92 eV, or 105% of their measured size, and 20 of the 45 over 0.3 eV had the right sign. No barrier, binding, substitution energy or vacancy's energy was checked by itself. Sites differ, and one guest's barriers in one host scatter by a median 60% of their mean."], "members": [{"member": "Be"}, {"member": "Si"}, {"member": "P"}, {"member": "Ti"}, {"member": "Ni"}, {"member": "Cu"}, {"member": "Au"}]}, {"quantity": "the guest's binding to the vacancy, positive where they attract, in eV", "methods_and_checks": ["Plane-wave PAW DFT, on paths that a learned potential proposed, in cells of 100 to 120 atoms that learned potentials quenched. The other methods are single points on them, and PBEsol's and RPBE's are scaled to their own volumes. This missed its check. In 16 cases in Pd–Cu–Si and Fe–Ni–B glasses, changes between guests in the main method's mean activation over the host's own atom were set against those in measured activation energies of diffusion (as tabulated by Faupel et al., Rev. Mod. Phys., 2003). They were off by a mean of 0.92 eV, or 105% of their measured size, and 20 of the 45 over 0.3 eV had the right sign. No barrier, binding, substitution energy or vacancy's energy was checked by itself. Sites differ, and one guest's barriers in one host scatter by a median 60% of their mean."], "members": [{"member": "Be"}, {"member": "Si"}, {"member": "P"}, {"member": "Ti"}, {"member": "Ni"}, {"member": "Cu"}, {"member": "Au"}]}, {"quantity": "the hop's barrier, in eV", "methods_and_checks": ["Plane-wave PAW DFT, on paths that a learned potential proposed, in cells of 100 to 120 atoms that learned potentials quenched. The other methods are single points on them, and PBEsol's and RPBE's are scaled to their own volumes. This missed its check. In 16 cases in Pd–Cu–Si and Fe–Ni–B glasses, changes between guests in the main method's mean activation over the host's own atom were set against those in measured activation energies of diffusion (as tabulated by Faupel et al., Rev. Mod. Phys., 2003). They were off by a mean of 0.92 eV, or 105% of their measured size, and 20 of the 45 over 0.3 eV had the right sign. No barrier, binding, substitution energy or vacancy's energy was checked by itself. Sites differ, and one guest's barriers in one host scatter by a median 60% of their mean."], "members": [{"member": "Be"}, {"member": "Si"}, {"member": "P"}, {"member": "Ti"}, {"member": "Fe"}, {"member": "Ni"}, {"member": "Cu"}, {"member": "Au"}]}, {"quantity": "the energy of forming the vacancy beside the guest and making the hop, over that for the host's own atom, in eV", "methods_and_checks": ["Plane-wave PAW DFT, on paths that a learned potential proposed, in cells of 100 to 120 atoms that learned potentials quenched. The other methods are single points on them, and PBEsol's and RPBE's are scaled to their own volumes. This missed its check. In 16 cases in Pd–Cu–Si and Fe–Ni–B glasses, changes between guests in the main method's mean activation over the host's own atom were set against those in measured activation energies of diffusion (as tabulated by Faupel et al., Rev. Mod. Phys., 2003). They were off by a mean of 0.92 eV, or 105% of their measured size, and 20 of the 45 over 0.3 eV had the right sign. No barrier, binding, substitution energy or vacancy's energy was checked by itself. Sites differ, and one guest's barriers in one host scatter by a median 60% of their mean."], "members": [{"member": "Be"}, {"member": "Si"}, {"member": "P"}, {"member": "Ti"}, {"member": "Ni"}, {"member": "Cu"}, {"member": "Au"}]}]}